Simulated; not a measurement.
{"formula": "Ti2AlN", "space_group": "P6_3/mmc", "property": "sound speeds, the Debye temperature, and rough estimates of the thermal conductivity", "method": {"name": "Christoffel's equation for sound, starting from the crystal as relaxed in optB88-vdW", "program": "VASP 6.6.1", "run_in": "optB88-vdW", "by_quantity": ["Debye temperature, longitudinal speed of sound, transverse speed of sound: optB88-vdW, from the elastic constants"], "in_general": "The elastic constants, from strained cells in the ground state's own method, give the speeds and the Debye temperature. Cahill's model gives the conductivity of a glass, and Slack's formula a rough one for the crystal, with no scattering calculated and the anharmonicity guessed from Poisson's ratio. In our test on 51 measured crystals, with r²SCAN's elastic constants, Slack's was typically off by a factor of 2.6, either way. The ground state's own program gives the stresses. Our own scripts fit the elastic constants to them, and apply the published formulas."}, "values": {"longitudinal_sound_speed_of_a_polycrystal_in_km/s": 8.5, "shear_sound_speed_of_a_polycrystal_in_km/s": 5.2, "Debye_mean_of_the_sound_speeds_in_km/s": 5.74, "highest_sound_speed_in_any_direction_in_km/s": 8.63, "lowest_sound_speed_in_any_direction_in_km/s": 4.85, "acoustic_impedance_of_a_polycrystal_in_MRayl": 36.6, "Debye_temperature_from_the_elastic_constants_in_K": 723, "least_lattice_thermal_conductivity_at_300_K_by_Cahill's_model_in_W/(m_K)": 1.39, "lattice_thermal_conductivity_at_300_K_by_Slack's_formula_in_W/(m_K)": null}, "structure": {"cell": {"a": 2.993, "c": 13.591}, "sites": [["Ti", "4f", "1/3", "2/3", 0.5856], ["Al", "2c", "1/3", "2/3", 0.25], ["N", "2a", 0, 0, 0]], "relaxed_in": "optB88-vdW", "starting_structure": "a calculated one from the Materials Project"}, "notes_on_the_results": {"notes": ["Sound, from the elastic constants by VASP's optB88-vdW: in a polycrystal 8.50 km/s lengthwise and 5.20 in shear, from a bulk modulus of 156 GPa, a shear modulus of 116 GPa and a density of 4.31 g/cm³. Its acoustic impedance is 36.6 MRayl.", "The three waves' speeds in km/s are 8.45, 5.39 and 5.27 along a; 8.12, 5.39 and 5.39 along c. Over all directions they range from 4.85 to 8.63.", "Debye temperature: 723 K, from a mean speed of 5.74 km/s, which is over the single crystal's directions and weights the slowest waves most.", "Cahill's model gives 1.39 W/(m K) at 300 K for the conductivity that its lattice would have as a glass, which is roughly the least that it could have.", "In optB88-vdW it is a metal, whose electrons carry and scatter heat, so Slack's estimate is left out."]}, "run_times": {"this_calculation": ["The learned potential PET-OMat, finite-difference Hessian to precondition DFT's relaxation, 4 runs (8 atoms): 10 s each on 4 vCPUs (AMD EPYC), summing to 40 s.", "VASP, optB88-vdW relaxation in a fixed cell for the elastic constants, 4 runs (8 atoms, 2,645 k-points, 3 steps): 4.4 to 27 min each on 16 vCPUs (AMD EPYC), summing to 64 min.", "Together these used 17 vCPU-hours."]}}